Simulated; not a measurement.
{"formula": "C5H6F6O2", "space_group": "P1", "property": "electric field gradients and quadrupole couplings", "method": {"name": "r²SCAN+rVV10", "program": "dft", "known_error": "In our tests on 74 crystals, 83 quadrupole couplings of various elements lay typically 10% from the measured ones, and within 25% four times in five, though small ones can be far off."}, "notes": ["The gradients are for atoms at rest. Vzz is the tensor's principal value of largest size. A coupling is the size of eQVzz/h, for the isotope's tabulated quadrupole moment Q (Stone, IAEA, INDC(NDS)-0833, 2021). A site's number counts its element's sites in the structure's order.", "Our tests had no ²H. Where water or a CH₃, NH₃ or NH₄ group turns, a measured coupling is an average, and can be far smaller.", "The remaining notes are on the crystal's structure and ground state.", "In a crystal of molecules, the gap in r²SCAN+rVV10 was typically 35 to 45% narrower than by G₀W₀ in our tests."], "caution": "Some of these results are doubtful; see the notes after them.", "structure": {"cell": {"a": 4.724, "b": 5.581, "c": 13.094, "alpha": 84.44, "beta": 88.03, "gamma": 87.24}, "sites": [["C", "1a", 0, 0, 0], ["C", "1a", 0.052, 0.9573, 0.1163], ["C", "1a", 0.2053, 0.7174, 0.1474], ["C", "1a", 0.2722, 0.7271, 0.6497], ["C", "1a", 0.4075, 0.9656, 0.6179], ["C", "1a", 0.4795, 0.0036, 0.5016], ["C", "1a", 0.568, 0.2564, 0.4573], ["C", "1a", 0.6892, 0.2613, 0.348], ["C", "1a", 0.7849, 0.2691, 0.8503], ["C", "1a", 0.9029, 0.2576, 0.9574], ["H", "1a", 0.0664, 0.6246, 0.2867], ["H", "1a", 0.0814, 0.5742, 0.123], ["H", "1a", 0.075, 0.721, 0.6095], ["H", "1a", 0.3869, 0.6399, 0.79], ["H", "1a", 0.4131, 0.712, 0.1088], ["H", "1a", 0.4181, 0.5824, 0.6273], ["H", "1a", 0.5373, 0.1813, 0.3015], ["H", "1a", 0.5614, 0.5845, 0.2924], ["H", "1a", 0.5913, 0.1701, 0.8541], ["H", "1a", 0.8869, 0.1528, 0.3478], ["H", "1a", 0.8981, 0.591, 0.795], ["H", "1a", 0.941, 0.1813, 0.8007], ["O", "1a", 0.2134, 0.7065, 0.7564], ["O", "1a", 0.2398, 0.6932, 0.2546], ["O", "1a", 0.7441, 0.4991, 0.3096], ["O", "1a", 0.7198, 0.5098, 0.8133], ["F", "1a", 0.1321, 0.3985, 0.9548], ["F", "1a", 0.1985, 0.143, 0.1448], ["F", "1a", 0.2362, 0.154, 0.6446], ["F", "1a", 0.2433, 0.9393, 0.9488], ["F", "1a", 0.2498, 0.9497, 0.4504], ["F", "1a", 0.3341, 0.4096, 0.4586], ["F", "1a", 0.6525, 0.974, 0.6695], ["F", "1a", 0.6932, 0.8425, 0.4812], ["F", "1a", 0.7086, 0.3464, 0.0246], ["F", "1a", 0.7572, 0.335, 0.5211], ["F", "1a", 0.801, 0.8469, 0.9785], ["F", "1a", 0.7949, 0.9657, 0.1669]], "relaxed_in": "r²SCAN+rVV10", "starting_structure": "a measured one from the Crystallography Open Database"}, "values": {"sites": {"C1": {"Vzz_1e21_V_per_m2": -4.48, "asymmetry": 0.82}, "C2": {"Vzz_1e21_V_per_m2": -4.93, "asymmetry": 0.73}, "C3": {"Vzz_1e21_V_per_m2": 3.59, "asymmetry": 0.54}, "C4": {"Vzz_1e21_V_per_m2": 3.57, "asymmetry": 0.54}, "C5": {"Vzz_1e21_V_per_m2": -4.91, "asymmetry": 0.73}, "C6": {"Vzz_1e21_V_per_m2": -4.5, "asymmetry": 0.81}, "C7": {"Vzz_1e21_V_per_m2": -4.83, "asymmetry": 0.74}, "C8": {"Vzz_1e21_V_per_m2": 3.5, "asymmetry": 0.51}, "C9": {"Vzz_1e21_V_per_m2": 3.52, "asymmetry": 0.53}, "C10": {"Vzz_1e21_V_per_m2": -4.86, "asymmetry": 0.74}, "H1": {"Vzz_1e21_V_per_m2": 3.17, "asymmetry": 0.16, "isotope": "2H", "quadrupole_coupling_size_MHz": 0.219, "highest_NQR_line_MHz": 0.173}, "H2": {"Vzz_1e21_V_per_m2": 2.65, "asymmetry": 0.08, "isotope": "2H", "quadrupole_coupling_size_MHz": 0.183, "highest_NQR_line_MHz": 0.141}, "H3": {"Vzz_1e21_V_per_m2": 2.69, "asymmetry": 0.08, "isotope": "2H", "quadrupole_coupling_size_MHz": 0.186, "highest_NQR_line_MHz": 0.143}, "H4": {"Vzz_1e21_V_per_m2": 3.2, "asymmetry": 0.16, "isotope": "2H", "quadrupole_coupling_size_MHz": 0.221, "highest_NQR_line_MHz": 0.175}, "H5": {"Vzz_1e21_V_per_m2": 2.69, "asymmetry": 0.08, "isotope": "2H", "quadrupole_coupling_size_MHz": 0.186, "highest_NQR_line_MHz": 0.143}, "H6": {"Vzz_1e21_V_per_m2": 2.65, "asymmetry": 0.08, "isotope": "2H", "quadrupole_coupling_size_MHz": 0.183, "highest_NQR_line_MHz": 0.141}, "H7": {"Vzz_1e21_V_per_m2": 2.6, "asymmetry": 0.07, "isotope": "2H", "quadrupole_coupling_size_MHz": 0.179, "highest_NQR_line_MHz": 0.138}, "H8": {"Vzz_1e21_V_per_m2": 3.03, "asymmetry": 0.19, "isotope": "2H", "quadrupole_coupling_size_MHz": 0.21, "highest_NQR_line_MHz": 0.167}, "H9": {"Vzz_1e21_V_per_m2": 2.71, "asymmetry": 0.08, "isotope": "2H", "quadrupole_coupling_size_MHz": 0.187, "highest_NQR_line_MHz": 0.144}, "H10": {"Vzz_1e21_V_per_m2": 2.7, "asymmetry": 0.08, "isotope": "2H", "quadrupole_coupling_size_MHz": 0.187, "highest_NQR_line_MHz": 0.144}, "H11": {"Vzz_1e21_V_per_m2": 3.06, "asymmetry": 0.18, "isotope": "2H", "quadrupole_coupling_size_MHz": 0.211, "highest_NQR_line_MHz": 0.168}, "H12": {"Vzz_1e21_V_per_m2": 2.58, "asymmetry": 0.07, "isotope": "2H", "quadrupole_coupling_size_MHz": 0.178, "highest_NQR_line_MHz": 0.137}, "O1": {"Vzz_1e21_V_per_m2": -16.0, "asymmetry": 1.0, "isotope": "17O", "quadrupole_coupling_size_MHz": 9.93, "highest_NQR_line_MHz": 2.63}, "O2": {"Vzz_1e21_V_per_m2": 16.0, "asymmetry": 1.0, "isotope": "17O", "quadrupole_coupling_size_MHz": 9.93, "highest_NQR_line_MHz": 2.63}, "O3": {"Vzz_1e21_V_per_m2": -16.7, "asymmetry": 0.95, "Vzz_axis": "at 89° to the line to its nearest atom, an H", "isotope": "17O", "quadrupole_coupling_size_MHz": 10.4, "highest_NQR_line_MHz": 2.76}, "O4": {"Vzz_1e21_V_per_m2": -16.8, "asymmetry": 0.95, "Vzz_axis": "at 89° to the line to its nearest atom, an H", "isotope": "17O", "quadrupole_coupling_size_MHz": 10.4, "highest_NQR_line_MHz": 2.77}, "F1": {"Vzz_1e21_V_per_m2": 27.8, "asymmetry": 0.09}, "F2": {"Vzz_1e21_V_per_m2": 27.9, "asymmetry": 0.09}, "F3": {"Vzz_1e21_V_per_m2": 27.9, "asymmetry": 0.09}, "F4": {"Vzz_1e21_V_per_m2": 27.9, "asymmetry": 0.08}, "F5": {"Vzz_1e21_V_per_m2": 27.9, "asymmetry": 0.08}, "F6": {"Vzz_1e21_V_per_m2": 27.8, "asymmetry": 0.09}, "F7": {"Vzz_1e21_V_per_m2": 27.8, "asymmetry": 0.09}, "F8": {"Vzz_1e21_V_per_m2": 27.9, "asymmetry": 0.08}, "F9": {"Vzz_1e21_V_per_m2": 28.0, "asymmetry": 0.1}, "F10": {"Vzz_1e21_V_per_m2": 27.9, "asymmetry": 0.1}, "F11": {"Vzz_1e21_V_per_m2": 27.9, "asymmetry": 0.08}, "F12": {"Vzz_1e21_V_per_m2": 27.8, "asymmetry": 0.09}}}, "ground_state": {"method": "r²SCAN+rVV10", "program": "dft", "energy_above_hull_meV_per_atom": 245, "magnetic_order": "none"}, "notes_on_the_results": {"notes": ["By Löwdin's projections, O1's p orbital along the axis of Vzz holds 1.91 electrons, and the two across it 1.49 each on average; O3's p orbital along the axis of Vzz holds 1.92 electrons, and the two across it 1.49 each on average; O4's p orbital along the axis of Vzz holds 1.92 electrons, and the two across it 1.49 each on average. These counts move charge from anions to cations, so they compare only between sites with like neighbours, and to about 0.03 electron. They can explain a change of tens of percent in a gradient, but no smaller one.", "Where the asymmetry is near 1, Vzz's sign and axis say little.", "The remaining notes are on the crystal's structure and ground state.", "Its volume ends 7% smaller than in the measured structure from which it began. The calculation leaves out thermal and zero-point expansion."]}, "run_times": {"this_property": ["r²SCAN+rVV10 single point with electric field gradients (38 atoms, 120 k-points): 37 s on 16 vCPUs (AMD EPYC).", "r²SCAN+rVV10 single point (38 atoms, 120 k-points): 47 s on 16 vCPUs (AMD EPYC).", "Together these used 22 vCPU-minutes."]}}